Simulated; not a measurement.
{"formula": "Na2B12H12", "space_group": "P2_1/c", "property": "Seebeck coefficient against doping and temperature", "of": {"carriers": "electrons"}, "method": {"name": "Boltzmann equation at a constant relaxation time, on HSE06's bands with spin–orbit coupling, as our own script fitted them to its levels and r²SCAN's", "program": "The DFT code and BoltzTraP2 26.3.1", "known_error": "In our only tests with gaps over 1 eV in r²SCAN, on three oxides and TiCoSb, whose gaps reach 2.2 eV, it fell short of all 14 measured coefficients, typically by a third."}, "notes": ["BoltzTraP2 interpolated the bands from 130 k-points that symmetry leaves distinct, and misses further points near the edges by about 3 meV.", "Each mass is that of one parabolic band with as many electrons and the same conductivity or Seebeck coefficient.", "The values without an axis are for grains of all orientations side by side. In so low a symmetry the axes are the conductivity's principal ones, which are found anew at each doping and temperature.", "While one sign of carrier conducts, the coefficient depends on how the relaxation time changes with energy, and not on its length. The second set of values has scattering in proportion to the density of states, which in doped crystals missed measurements by more, nearly always falling short, and sometimes had the wrong sign.", "The highest power factor is sought among the dopings of 10¹⁷ to 10²¹ per cm³ that give the coefficient the carriers' own sign, and leave the Fermi level within 0.5 eV of the gap.", "Doping only moves the Fermi level in the static crystal's bands, which is crude at 10²¹ per cm³. Phonon drag and polarons are left out, and whether the crystal can be so doped or so heated isn't calculated.", "The remaining notes are on the crystal's structure and ground state.", "The gap in r²SCAN is typically 20 to 30% too narrow, by our tests."], "caution": "Some of these results are doubtful; see the notes after them.", "values": {"net_doping_per_cm3": [1e+18, 1e+19, 1e+20, 1e+21], "seebeck_coefficient_microvolt_per_K": {"300 K": [-418, -226, -75, null], "600 K": [-508, -313, -136, null], "900 K": [-562, -365, -179, null]}, "seebeck_coefficient_with_scattering_by_density_of_states_microvolt_per_K": {"300 K": [-368, -182, -47, null], "600 K": [-458, -264, -95, null], "900 K": [-510, -314, -133, null]}, "seebeck_coefficient_by_axis_microvolt_per_K": {"best conducting": {"300 K": [-418, -226, -74, null], "600 K": [-509, -313, -138, null], "900 K": [-564, -367, -181, null]}, "second": {"300 K": [-418, -226, -76, null], "600 K": [-509, -313, -136, null], "900 K": [-563, -366, -180, null]}, "third": {"300 K": [-418, -226, -75, null], "600 K": [-508, -312, -134, null], "900 K": [-560, -363, -176, null]}}, "conductivity_over_relaxation_time_1e18_per_ohm_m_s": {"300 K": [0.05, 0.49, 4.7, null], "600 K": [0.048, 0.48, 4.6, null], "900 K": [0.046, 0.46, 4.5, null]}, "conductivity_over_relaxation_time_by_axis_1e18_per_ohm_m_s": {"best conducting": {"300 K": [0.051, 0.51, 4.8, null], "600 K": [0.05, 0.49, 4.8, null], "900 K": [0.048, 0.48, 4.7, null]}, "second": {"300 K": [0.051, 0.5, 4.8, null], "600 K": [0.049, 0.49, 4.7, null], "900 K": [0.047, 0.47, 4.6, null]}, "third": {"300 K": [0.047, 0.47, 4.5, null], "600 K": [0.045, 0.45, 4.3, null], "900 K": [0.043, 0.43, 4.1, null]}}, "fermi_level_above_the_conduction_band_bottom_eV": {"300 K": [-0.06, 0.01, 0.13, null], "600 K": [-0.18, -0.05, 0.12, null], "900 K": [-0.31, -0.13, 0.09, null]}, "conductivity_mass_in_electron_masses": {"300 K": [0.57, 0.57, 0.6, null], "600 K": [0.59, 0.59, 0.61, null], "900 K": [0.61, 0.61, 0.63, null]}, "seebeck_mass_in_electron_masses": {"300 K": [0.56, 0.56, 0.56, null], "600 K": [0.56, 0.56, 0.57, null], "900 K": [0.57, 0.57, 0.57, null]}, "highest_power_factor_over_relaxation_time_1e10_W_per_m_K2_s": {"300 K": 3.1, "600 K": 8.5, "900 K": 15}, "doping_at_that_power_factor_per_cm3": {"300 K": 3e+19, "600 K": 1e+20, "900 K": 2e+20}, "seebeck_coefficient_at_that_power_factor_microvolt_per_K": {"300 K": -136, "600 K": -131, "900 K": -141}, "gap_of_these_bands_eV": 6.76}, "structure": {"cell": {"a": 7.05, "b": 10.478, "c": 9.389, "beta": 132.5}, "sites": [["Na", "4e", 0.1167, 0.1852, 0.4761], ["B", "4e", 0.2098, 0.0278, 0.7799], ["B", "4e", 0.2716, 0.0604, 0.9928], ["B", "4e", 0.2606, 0.6001, 0.4265], ["B", "4e", 0.4196, 0.1546, 0.933], ["B", "4e", 0.4005, 0.6051, 0.3249], ["B", "4e", 0.5012, 0.5515, 0.6712], ["H", "4e", 0.0008, 0.0478, 0.6244], ["H", "4e", 0.1071, 0.0993, 0.9871], ["H", "4e", 0.0906, 0.671, 0.3737], ["H", "4e", 0.3649, 0.2357, 0.3852], ["H", "4e", 0.3319, 0.6793, 0.2011], ["H", "4e", 0.4959, 0.5861, 0.79]], "relaxed_in": "r²SCAN", "starting_structure": "a measured one from the Crystallography Open Database"}, "ground_state": {"method": "r²SCAN", "program": "dft", "energy_above_hull_meV_per_atom": 0, "magnetic_order": "none"}, "notes_on_the_results": {"notes": ["The bands are r²SCAN's, corrected by a fit to HSE06's own levels at 48 k-points. Near the edges the fit misses a point that is left out of it by about 11 meV, on average.", "The bands have a gap of 6.76 eV, against a gap of 6.05 eV in r²SCAN with spin–orbit coupling.", "Within 0.3 eV of their bottom, the conduction bands have minima at Γ (one valley). Near the valence band's top the fit misses one of HSE06's own levels by 47 meV.", "A null Seebeck coefficient at one doping is where the Fermi level would lie over 0.5 eV beyond the gap, which wasn't calculated.", "The remaining notes are on the crystal's structure and ground state.", "Learned potentials relaxed some other structures of this formula and put them higher, and DFT didn't calculate them, so one may still be lower."]}, "run_times": {"this_property": ["r²SCAN+SOC single point with band energies, 6 runs (52 atoms, 24 k-points): from 28 s (bands at 6 k-points) to 74 s (bands at 57 k-points) on 16 vCPUs (Intel Xeon), summing to 5.3 min.", "Gaussian-process model of a hybrid's correction to the bands, 4 runs: 1 s each on 4 vCPUs (AMD EPYC), summing to 4 s.", "HSE06+SOC single point with band energies, 3 runs (52 atoms, 8 k-points, light settings): from 2.6 min (bands at 12 k-points) to 3.5 min (bands at 18 k-points) on 32 vCPUs (Intel Xeon), summing to 9.6 min.", "BoltzTraP2, band interpolation and Boltzmann transport (52 atoms, 23 bands, 130 irreducible k-points): 3 s on 4 vCPUs (AMD EPYC).", "BoltzTraP2, band interpolation and search for valleys (52 atoms, 23 bands, 130 irreducible k-points): 2 s on 4 vCPUs (AMD EPYC).", "Together these used 6.5 vCPU-hours."]}}